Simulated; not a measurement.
{"formula": "KZn2(BO3)Br2", "space_group": "R32", "property": "band gap", "method": {"name": "HSE06, without phonons or spin–orbit coupling, but for the values that name the coupling", "program": "dft"}, "structure": {"cell": {"a": 4.967, "c": 28.367}, "sites": [["K", "3a", 0, 0, 0], ["Zn", "6c", 0, 0, 0.1917], ["B", "3b", 0, 0, 0.5], ["O", "9e", 0.7234, 0, 0.5], ["Br", "6c", 0, 0, 0.2763]], "relaxed_in": "r²SCAN", "starting_structure": "a calculated one from the Open Quantum Materials Database"}, "values": {"band_gap_eV": 5.41, "gap_type": "direct", "valence_top_at": "Γ", "conduction_bottom_at": "Γ", "least_direct_gap_eV": 5.41, "band_gap_with_spin_orbit_eV": 5.41}, "measured": ["Measured: optical gap 6.01 eV (UV absorption edge).", "Measured: optical gap 5.93 eV (UV absorption)."], "ground_state": {"method": "r²SCAN", "program": "dft", "energy_above_hull_meV_per_atom": 0, "band_gap_eV": 4.3, "magnetic_order": "none"}, "notes_on_the_results": {"notes": ["Spin–orbit coupling doesn't change the gap in r²SCAN on this structure, and so is taken not to change HSE06's."], "on_the_method": {"known_error": "In our tests on crystals other than halides to which it gave 4 to 6 eV, HSE06 missed 14 measured band gaps by 0.4 eV on average, nearly always too narrow, and 28 edges of absorption by as much, either way."}}, "run_times": {"this_property": ["HSE06 single point with band energies (9 atoms, 32 k-points, bands at 1 k-point): 28 s on 16 vCPUs (AMD EPYC).", "r²SCAN+SOC single point with band energies (9 atoms, 49 k-points, with a search for the band edges over many further k-points): 21 s on 16 vCPUs (AMD EPYC).", "Together these used 13 vCPU-minutes.", "Of these, the runs added for a study of the band edges with spin–orbit coupling (methods run: r²SCAN+SOC) used 5.6 vCPU-minutes.", "A calculation may also rest on runs that weren't added for it."]}}